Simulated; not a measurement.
{"formula": "Rh2GaP", "space_group": "P2_1/c", "property": "plasma frequency and Fermi velocity", "method": {"name": "r²SCAN", "program": "The DFT code and BoltzTraP2 26.3.1", "known_error": "In our tests on 28 metals, its plasma frequencies missed the measured ones by 13% in the median and were mostly too high, most of all in the magnets Fe and FeSn, at 1.7 and 2.6 times the measured."}, "notes": ["BoltzTraP2 interpolated the bands from 255 irreducible k-points. The sums over the Fermi surface are at 300 K, without spin–orbit coupling. The plasma frequency is Drude's, unscreened. All electrons are taken to have one mean free path λ, which isn't calculated. Correlations that make electrons heavier are left out."], "structure": {"cell": {"a": 6.94, "b": 6.042, "c": 5.517, "beta": 89.89}, "sites": [["Rh", "4e", 0.0929, 0.2118, 0.4908], ["Rh", "4e", 0.3331, 0.7024, 0.0056], ["Ga", "4e", 0.3855, 0.0999, 0.1956], ["P", "4e", 0.13, 0.5592, 0.3047]], "relaxed_in": "r²SCAN", "starting_structure": "a calculated one from the Alexandria database"}, "values": {"plasma_frequency_eV": 3.67, "rms_fermi_velocity_1e5_m_per_s": 4.72, "resistivity_times_mean_free_path_1e-16_ohm_m2": 18.3, "lowest_plasma_frequency_eV": 2.59, "highest_plasma_frequency_eV": 5.07, "resistivity_times_mean_free_path_along_best_axis_1e-16_ohm_m2": 10.3, "resistivity_times_mean_free_path_along_worst_axis_1e-16_ohm_m2": 31.2}, "ground_state": {"method": "r²SCAN", "program": "dft", "energy_above_hull_meV_per_atom": 17, "magnetic_order": "none"}, "notes_on_the_results": {"notes": ["The plasma frequency is 5.07 eV at 3° from a, 2.82 along b and 2.59 at 3° from the normal to the ab plane, with a root mean square of 3.67. On their own k-mesh, these sums have 0.33 states per eV and atom at the Fermi level.", "The resistivity times λ is 10.3 × 10⁻¹⁶ Ω m² at 4° from a, 28.5 along b and 31.2 at 4° from the normal to the ab plane, with a harmonic mean of 18.3."]}, "run_times": {"this_property": ["r²SCAN single point with band energies, 3 runs (16 atoms, 200 k-points): from 18 s (bands at 102 k-points) to 26 s (bands at 320 k-points) on 16 vCPUs (AMD EPYC), summing to 66 s.", "BoltzTraP2, band interpolation and Boltzmann transport, 2 runs (16 atoms, 6 bands): 3 s (102 irreducible k-points) and 4 s (255 irreducible k-points) on 4 vCPUs (AMD EPYC).", "Together these used 18 vCPU-minutes."]}}